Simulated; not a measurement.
{"formula": "Cs2CeAcS4", "space_group": "P2/m", "property": "orbital make-up of the electronic states", "method": {"name": "r²SCAN+rVV10, with Löwdin's projections of the states", "program": "our DFT code", "known_error": "In our tests on 61 crystals, our DFT code and VASP agreed within 0.05 eV on a centre and 1 point on a share nine times in ten, but another choice of orbitals often changes a share by 10 to 60% of itself, and typically moves a centre by 0.1 eV, or by 0.3 for an early metal's d and 0.7 for a metal's p."}, "notes": ["Our DFT code projects the states on free atoms' orbitals, made orthogonal by Löwdin's method, and our own script averages over energy, so counts and shares are approximate.", "A shell's centre is the mean energy of the middle 80% of its filled states, over all its element's atoms, and its marks are the means around their 10% and 90% points. Its count includes its share of the bonds, so a formally empty shell has one too.", "Energies are from the valence-band top, and states are counted down to −12 eV, or −17 for Cs 5p, Ce 5d, Ac 6d and S 3p. A shell may have gaps between its marks, so its centre is a mean and needn't be a level. Weight in a distant band can pull a mark far out, and the centre too.", "The shares of the highest filled and the lowest empty state are means over any states that are degenerate with them. Those within 0.3 eV can differ, since a flatter band nearby can outweigh that state.", "The rest of the states lies in shells that aren't named, such as most elements' outer s, or in no orbital, as between the atoms. Most metals' empty p shells aren't projected on, so their neighbours' counts and shares take in part of that weight.", "The empty d shell of Cs isn't projected on, so the other atoms' shares take in part of that weight.", "The d shells of Ce and Ac are wide enough to take in part of the neighbours' states, so their weight in the filled states can be too high.", "The f shell of Ac is empty in the free atom, so its count is mixed in from other states, and its weight in the filled states depends much on the projection.", "These states are calculated without spin–orbit coupling, which would split Ce 4f and Cs 5p.", "The remaining notes are on the crystal's structure and ground state.", "r²SCAN leaves the 4f electron of trivalent Ce at the Fermi level, which can make an insulator a metal. A partly filled 4f shell has several states in r²SCAN, and a calculation can end in one that is up to 0.1 eV per atom above the lowest.", "r²SCAN+rVV10 can choose the wrong magnetic order, or give one to a crystal that really has none."], "caution": "The crystal's structure or ground state is in some doubt; see the notes after the results.", "values": {"filled_shells": {"Cs 5p": {"electrons_per_atom": 6.0, "centre_eV": -9.47, "lower_mark_eV": -9.9, "upper_mark_eV": -9.2}, "Ce 5d": {"electrons_per_atom": 1.7, "centre_eV": null, "lower_mark_eV": null, "upper_mark_eV": -2.6}, "Ce 4f": {"electrons_per_atom": 1.2, "centre_eV": -0.28, "lower_mark_eV": -2.3, "upper_mark_eV": 0.0}, "Ac 6d": {"electrons_per_atom": 1.7, "centre_eV": null, "lower_mark_eV": null, "upper_mark_eV": -2.6}, "Ac 5f": {"electrons_per_atom": 0.4, "centre_eV": -2.64, "lower_mark_eV": -5.0, "upper_mark_eV": -2.1}, "S 3p": {"electrons_per_atom": 4.9, "centre_eV": -2.81, "lower_mark_eV": -3.7, "upper_mark_eV": -2.1}}, "shares_within_0.3_eV_of_the_valence_band_top_percent": {"Ce 4f": 99}, "shares_within_0.3_eV_of_the_conduction_band_bottom_percent": {"Ce 4f": 80, "Ac 6d": 6, "Ce 5d": 6, "S 3p": 2, "the rest": 6}, "shares_of_the_highest_filled_state_percent": {"Ce 4f": 100}, "shares_of_the_lowest_empty_state_percent": {"Ce 5d": 34, "Ac 6d": 29, "S 3p": 5, "the rest": 32}, "other_spins_edge_below_the_valence_band_top_eV": 1.96, "other_spins_edge_above_the_conduction_band_bottom_eV": 0.05, "top_and_bottom_have_opposite_spins": false}, "structure": {"cell": {"a": 7.548, "b": 4.357, "c": 8.426, "beta": 107.37}, "sites": [["Cs", "1a", 0, 0, 0], ["Cs", "1e", 0.5, 0.5, 0], ["Ce", "1f", 0, 0.5, 0.5], ["Ac", "1g", 0.5, 0, 0.5], ["S", "2m", 0.2208, 0, 0.6889], ["S", "2n", 0.2594, 0.5, 0.3069]], "relaxed_in": "r²SCAN+rVV10", "starting_structure": "a calculated one from the Alexandria database"}, "ground_state": {"method": "r²SCAN+rVV10", "program": "our DFT code", "energy_above_hull_meV_per_atom": 8, "magnetic_order": "ferromagnetic", "kind_of_order_is_decided_in_this_method": false}, "notes_on_the_results": {"notes": ["Part of Ce 5d lies far down, among the s bands, which pull its lower mark down to −12.4 eV, and can pull its centre too, which comes out at −4.15 eV, so neither is given as a value.", "Part of Ac 6d lies far down, among the s bands, which pull its lower mark down to −12.6 eV, and can pull its centre too, which comes out at −4.70 eV, so neither is given as a value.", "The highest energy at which Cs 5p holds most of the states is −9.10 eV, and the next band begins 4.90 eV above that.", "The remaining notes are on the crystal's structure and ground state.", "The magnetic order is undecided, since the lowest states are too close to rank with confidence.", "The gap depends on the order: in r²SCAN+rVV10 and on the same k-points, another state, with opposed spins and no net moment, has a gap that is 0.06 eV wider.", "Beside the open 4f shell of trivalent Ce, the gap in r²SCAN+rVV10 usually opens at the 4f levels, and one of this size was typically a third of HSE06's in our tests."]}, "run_times": {"this_property": ["Our DFT code, r²SCAN+rVV10 single point with density of states (8 atoms, 112 k-points, 728-point k-mesh for the density of states, spin-polarised): 45 s on 16 vCPUs (AMD EPYC)."]}}